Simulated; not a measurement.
{"formula": "C22H24N4NiO8", "space_group": "P-1", "property": "band gap and magnetic moments under pressure", "method": {"name": "r²SCAN+rVV10, from cells of slightly less and more volume with the shape and atoms relaxed, at 0 K", "program": "dft", "known_error": "In our tests of r²SCAN on nine mostly stiff crystals without moments, the gap's dE/d ln V was on average 1.0 eV from the measured one and its dE/dP 7 meV per GPa, though a soft crystal's error per GPa can be many times that, and those tests say nothing of a magnet's slopes."}, "notes": ["Its molecules, chains or layers are only weakly bound to one another, so the modulus, and any slope per GPa, is rough.", "The remaining notes are on the crystal's structure and ground state.", "Without a U, the gap in r²SCAN+rVV10 of a compound with moments on an open d shell can be several times too narrow.", "r²SCAN+rVV10 can choose the wrong magnetic order, or give one to a crystal that really has none."], "caution": "Some of these results are doubtful; see the notes after them.", "structure": {"cell": {"a": 7.281, "b": 8.832, "c": 9.171, "alpha": 78.99, "beta": 80, "gamma": 69.93}, "sites": [["N", "2i", 0.1453, 0.9513, 0.7916], ["N", "2i", 0.2946, 0.7902, 0.6168], ["H", "2i", 0.0438, 0.297, 0.7051], ["H", "2i", 0.0495, 0.5988, 0.0398], ["H", "2i", 0.1147, 0.4118, 0.44], ["H", "2i", 0.2305, 0.6936, 0.8441], ["H", "2i", 0.2154, 0.7088, 0.1018], ["H", "2i", 0.2352, 0.4378, 0.0428], ["H", "2i", 0.2717, 0.2355, 0.2478], ["H", "2i", 0.2797, 0.7284, 0.3464], ["H", "2i", 0.3692, 0.8007, 0.0687], ["H", "2i", 0.3711, 0.9352, 0.3101], ["H", "2i", 0.3866, 0.0507, 0.9081], ["H", "2i", 0.4596, 0.4744, 0.2444], ["Ni", "1a", 0, 0, 0], ["C", "2i", 0.1131, 0.218, 0.6204], ["C", "2i", 0.153, 0.2813, 0.4724], ["C", "2i", 0.1647, 0.0491, 0.6557], ["C", "2i", 0.2243, 0.8006, 0.763], ["C", "2i", 0.2441, 0.1805, 0.362], ["C", "2i", 0.2573, 0.949, 0.5436], ["C", "2i", 0.2994, 0.1621, 0.9579], ["C", "2i", 0.2994, 0.0123, 0.3956], ["C", "2i", 0.3785, 0.63, 0.4129], ["C", "2i", 0.3976, 0.6435, 0.5577], ["C", "2i", 0.481, 0.4864, 0.3551], ["O", "2i", 0.1197, 0.1815, 0.9985], ["O", "2i", 0.1618, 0.5339, 0.093], ["O", "2i", 0.2276, 0.8166, 0.1009], ["O", "2i", 0.3854, 0.2593, 0.9701]], "relaxed_in": "r²SCAN+rVV10", "starting_structure": "a measured one from the Crystallography Open Database"}, "values": {"gap_slope_with_pressure_meV_per_GPa": null, "gap_slope_with_log_volume_eV": null, "least_direct_gap_slope_with_log_volume_eV": null, "log_moment_slope_with_log_volume": null, "hydrostatic_bulk_modulus_GPa": 17.8}, "ground_state": {"method": "r²SCAN+rVV10", "program": "dft", "energy_above_hull_meV_per_atom": 154, "band_gap_eV": 3.23, "magnetic_order": "ferromagnetic", "kind_of_order_is_decided_in_this_method": false}, "notes_on_the_results": {"notes": ["With 2% less and more volume (steps of 0.02 in ln V), and the shape and atoms relaxed, in the same magnetic order, the pressure changes by +0.37 and −0.34 GPa, which is a bulk modulus of 17.8 GPa. Each 1% of volume changes a by 0.53%, b by 0.52% and c by 0.33%, and the angles too.", "The r²SCAN+rVV10 gap changes by −12 meV when squeezed and by −18 meV when stretched. Those make no single slope. The squeezed side alone gives a dE/d ln V of 0.58 eV and the stretched side −0.91, and neither counts as a result.", "The least direct gap changes by −30 meV when squeezed and by +16 meV when stretched. Those make no single slope. The squeezed side alone gives a dE/d ln V of 1.52 eV and the stretched side 0.79, and neither counts as a result.", "The moments are too weak for a slope, at 0.036 μB per atom. From the squeezed cell to the stretched one, the integral of the spin density's size is 0.036, 0.036 and 0.036 μB per atom.", "The remaining notes are on the crystal's structure and ground state.", "Its volume ends 5% smaller than in the measured structure from which it began. The calculation leaves out thermal and zero-point expansion.", "The magnetic order is undecided, since the lowest states are too close to rank with confidence. The spins lie 7.3 Å or more apart and hardly couple, so they would be paramagnetic at all but the lowest temperatures."]}, "run_times": {"this_property": ["r²SCAN+rVV10 relaxation in a fixed cell, 11 runs (59 atoms, 80 k-points, spin-polarised): from 51 s (1 step) to 3.8 min (8 steps) on 16 vCPUs (AMD EPYC), summing to 27 min.", "r²SCAN+rVV10 single point with band energies, 3 runs (59 atoms, 80 k-points, spin-polarised): from 50 s (bands at 53 k-points) to 56 s (bands at 54 k-points) on 16 vCPUs (AMD EPYC), summing to 2.7 min.", "Together these used 7.9 vCPU-hours."]}}